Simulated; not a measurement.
{"formula": "TiCl3", "space_group": "P3_1", "property": "effective masses", "method": {"name": "r²SCAN+U+rVV10 without spin–orbit coupling or phonons, as the bare bands' conductivity masses, averaged over each edge's carriers at 300 K", "program": "The DFT code and BoltzTraP2 26.3.1"}, "notes": ["A carrier's mass is the harmonic mean over directions.", "The distance to the next band is the least at one k-point, among the states within 0.1 eV of the edge.", "The masses are averaged over magnetic domains.", "A density-of-states mass is that of one band with both spins which would hold as many carriers.", "The moments are held in their order, which a real crystal may have lost at 300 K. Another order, even of nearly the same energy, can halve or double a heavy mass.", "Values are capped at 50 mₑ. A heavier mass is only rough, and the interpolation's noise can make it far too light.", "These masses can depend strongly on the U, and with the same U two codes differed by a quarter in one of our tests. Real carriers in such a crystal may hop as small polarons, which are left out.", "The remaining notes are on the crystal's structure and ground state.", "In our tests on five chlorides and bromides, the gap in r²SCAN with a U was up to 1.5 eV too narrow.", "r²SCAN+U+rVV10 can choose the wrong magnetic order, or give one to a crystal that really has none.", "A U can give moments to a compound with one d electron that really has none, as it does the metal SrVO₃, and VO₂, whose ions really pair.", "With a U, an order of the d orbitals can distort a crystal far more than it really does."], "caution": "Some of these results are doubtful; see the notes after them.", "values": {"electron_mass_mₑ": 14, "electron_masses_by_direction_mₑ": {"in the ab plane": 9.8, "along c": "over 50"}, "electron_density_of_states_mass_mₑ": 14, "effective_density_of_conduction_states_at_300_K_per_cm3": 1.3e+21, "conduction_bottom_at": "M", "distance_to_the_next_conduction_band_of_its_spin_eV": 0.0, "distance_to_the_conduction_bottom_of_the_other_spin_eV": 0.0, "hole_mass_mₑ": "over 50", "hole_masses_by_direction_mₑ": {"in the ab plane": "over 50", "along c": "over 50"}, "hole_density_of_states_mass_mₑ": 24, "effective_density_of_valence_states_at_300_K_per_cm3": 3e+21, "valence_top_at": "L", "distance_to_the_next_valence_band_of_its_spin_eV": 0.0, "distance_to_the_valence_top_of_the_other_spin_eV": 0.0}, "structure": {"cell": {"a": 6.186, "c": 17.549}, "sites": [["Ti", "3a", 0.0941, 0.2122, 0], ["Ti", "3a", 0.1116, 0.5573, 0.3335], ["Cl", "3a", 0.0901, 0.2111, 0.2553], ["Cl", "3a", 0.1, 0.8698, 0.4137], ["Cl", "3a", 0.1206, 0.5402, 0.0782], ["Cl", "3a", 0.1399, 0.5805, 0.5888], ["Cl", "3a", 0.4173, 0.188, 0.079], ["Cl", "3a", 0.4283, 0.2302, 0.5856]], "relaxed_in": "r²SCAN+U+rVV10 (U = 1.4 eV on Ti)", "starting_structure": "a measured one from the Crystallography Open Database"}, "ground_state": {"method": "r²SCAN+U+rVV10", "program": "dft", "energy_above_hull_meV_per_atom": 0, "magnetic_order": "ferrimagnetic"}, "notes_on_the_results": {"notes": ["The conduction band comes within 0.02 eV of its bottom at L too.", "Electrons, whose edge lies at M: 9.81 mₑ in the ab plane and 88 along c, with a harmonic mean of 13.9. Their band comes within 0.02 eV of that edge at L, where the gap counts as direct. Their density-of-states mass, that of one band with both spins which would hold as many carriers as all their valleys do, is 13.9 mₑ. At the edge's own wavevector, the next band of its spin lies 0.04 eV higher. Among the states within 0.1 eV of the edge, that vertical distance falls to zero. The other spin's edge lies at about the same level.", "Holes, whose edge lies at L: 68 mₑ in the ab plane and 70 along c, with a harmonic mean of 68. Their density-of-states mass, that of one band with both spins which would hold as many carriers as all their valleys do, is 24.1 mₑ. At the edge's own wavevector, the next band of its spin lies 0.06 eV lower. Among the states within 0.1 eV of the edge, that vertical distance falls to zero. The other spin's edge lies at about the same level.", "The remaining notes are on the crystal's structure and ground state.", "The crystal's relaxation began in space group P3_112 with 24 atoms in the primitive cell, and didn't keep that symmetry.", "Its opposed Ti moments are equal, as in an antiferromagnet, and it counts as ferrimagnetic only because no symmetry relates their sites.", "In rougher runs, whose k-points may differ, another magnetic order lies only 0.8 meV per Ti above the one that is given, and has a gap in r²SCAN+U+rVV10 that is about 0.3 eV narrower."], "on_the_method": {"known_error": "We have no test on magnets or on bands as narrow as its electrons' and holes', whose masses depend strongly on the functional and the U, and whose real carriers often hop as small polarons."}}, "run_times": {"this_property": ["r²SCAN+U+rVV10 single point with band energies, 5 runs (24 atoms, 72 k-points, spin-polarised): from 45 s (bands at 1 k-point) to 5.1 min (bands at 320 k-points) on 16 vCPUs (AMD EPYC), summing to 14 min.", "BoltzTraP2, band interpolation and Boltzmann transport (24 atoms, 18 bands, 286 irreducible k-points): 6 s on 4 vCPUs (AMD EPYC).", "Together these used 3.7 vCPU-hours."]}}